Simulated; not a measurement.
{"formula": "Ag3AuIn", "space_group": "Pnma", "property": "orbital make-up of the electronic states", "method": {"name": "r²SCAN, with Löwdin's projections of the states", "program": "our DFT code", "known_error": "In our tests on 61 crystals, our DFT code and VASP agreed within 0.05 eV on a centre and 1 point on a share nine times in ten, but another choice of orbitals often changes a share by 10 to 60% of itself, and typically moves a centre by 0.1 eV, or by 0.3 for an early metal's d and 0.7 for a metal's p."}, "notes": ["Our DFT code projects the states on free atoms' orbitals, made orthogonal by Löwdin's method, and our own script averages over energy, so counts and shares are approximate.", "A shell's centre is the mean energy of the middle 80% of its filled states, over all its element's atoms, and its marks are the means around their 10% and 90% points. Its count includes its share of the bonds, so a formally empty shell has one too.", "Energies are from the Fermi level, and states are counted down to −12 eV, or −17 for In 5s and In 5p. A shell may have gaps between its marks, so its centre is a mean and needn't be a level. Weight in a distant band can pull a mark far out, and the centre too.", "Densities of states are of both spins, and are converged to about 5%, except beside narrow peaks and in dips. Those at the Fermi level are averaged over about 0.1 eV, so beside a steep edge they take in its tail.", "These states are calculated without spin–orbit coupling, which would split Au 5d and In 5p."], "caution": "Some of these results are doubtful; see the notes after them.", "values": {"filled_shells": {"Ag 4d": {"electrons_per_atom": 9.8, "centre_eV": -4.9, "lower_mark_eV": -6.2, "upper_mark_eV": -3.5}, "Au 5d": {"electrons_per_atom": 9.7, "centre_eV": -4.56, "lower_mark_eV": -6.1, "upper_mark_eV": -3.2}, "In 5s": {"electrons_per_atom": 1.3, "centre_eV": -5.91, "lower_mark_eV": -8.8, "upper_mark_eV": -1.0}, "In 5p": {"electrons_per_atom": 2.5, "centre_eV": -3.66, "lower_mark_eV": -7.1, "upper_mark_eV": -0.6}}, "states_at_the_fermi_level_per_eV_per_atom": 0.32, "mean_states_per_eV_per_atom_in_ranges_from_the_fermi_level": {"−1.5 to 0 eV": 0.28, "−0.3 to 0 eV": 0.3, "0 to 0.3 eV": 0.3, "0 to 1.5 eV": 0.26}, "shares_at_the_fermi_level_percent": {"In 5p": 29, "In 5s": 10, "Ag 4d": 10, "Au 5d": 5, "the rest": 46}, "states_at_the_fermi_level_per_eV_per_atom_of_its_element": {"Ag 4d": 0.051, "Au 5d": 0.082, "In 5s": 0.16, "In 5p": 0.47}}, "structure": {"cell": {"a": 5.14, "b": 4.772, "c": 14.909}, "sites": [["Ag", "4c", 0.162, 0.25, 0.0957], ["Ag", "4c", 0.1709, 0.25, 0.5045], ["Ag", "4c", 0.1829, 0.25, 0.7], ["Au", "4c", 0.1759, 0.25, 0.9], ["In", "4c", 0.1598, 0.25, 0.3089]], "relaxed_in": "r²SCAN", "starting_structure": "a calculated one from the Alexandria database"}, "ground_state": {"method": "r²SCAN", "program": "our DFT code", "energy_above_hull_meV_per_atom": 44, "magnetic_order": "none"}, "notes_on_the_results": {"notes": ["Within 1.5 eV of the Fermi level the density of states, per eV and atom and averaged over about 0.1 eV, is highest (0.32) at the Fermi level. Within 1.5 eV of the Fermi level it is lowest (0.22) at +1.40 eV.", "The rest of the states lies in shells that aren't named, such as most elements' outer s, or in no orbital, as between the atoms. At the Fermi level it is so large that the named shells are a poor description. Most metals' empty p shells aren't projected on, so their neighbours' counts and shares take in part of that weight."]}, "run_times": {"this_property": ["Our DFT code, r²SCAN single point with density of states (20 atoms, 168 k-points, 910-point k-mesh for the density of states): 2.3 min on 16 vCPUs (Intel Xeon)."]}}